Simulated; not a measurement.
{"formula": "In2AsP", "space_group": "P-4m2", "property": "Raman spectrum", "method": {"name": "harmonic modes at Γ, from force constants by displacements in r²SCAN+rVV10, and Born charges and Raman tensors by perturbation theory in r²SCAN, with Placzek's formula for a powder's areas at 532 nm and 300 K, off resonance", "program": "The DFT code, with our own scripts for the modes, their symmetries and their areas", "known_error": "In our tests on 40 insulators, half of 110 measured Raman lines were met within 1.4%, and nine in ten within 7%."}, "notes": ["Strongest means of largest area. Widths aren't calculated, and a narrow line may stand taller.", "Only a few kinds of bond are examined in naming a mode's motion, so it may also stretch others."], "caution": "Some of these results are doubtful; see the notes after them.", "values": {"lines_allowed_by_symmetry": 6, "strongest_line_cm-1": null, "strongest_line_percent_of_area": null, "strongest_line_efficiency_1e-9_per_cm_per_sr": null, "total_efficiency_1e-9_per_cm_per_sr": null, "lines": [{"frequency_cm-1": 59, "symmetry": "E", "area_percent_of_strongest": null, "kinetic_energy_and_motion": "In 79%"}, {"frequency_cm-1": 175, "symmetry": "A1", "area_percent_of_strongest": null, "kinetic_energy_and_motion": "In 100%"}, {"frequency_cm-1": 215, "symmetry": "B2", "area_percent_of_strongest": null, "kinetic_energy_and_motion": "As 77%, In 23%; stretches In–As"}, {"frequency_cm-1": 220, "symmetry": "E", "area_percent_of_strongest": null, "kinetic_energy_and_motion": "As 64%, In 36%; stretches In–As"}, {"frequency_cm-1": 302, "symmetry": "B2", "area_percent_of_strongest": null, "kinetic_energy_and_motion": "P 90%; stretches In–P"}, {"frequency_cm-1": 302, "symmetry": "E", "area_percent_of_strongest": null, "kinetic_energy_and_motion": "P 83%, In 17%; stretches In–P"}], "optical_modes_by_where_symmetry_allows_them": {"Raman": "A1", "Raman and infrared": "2B2 + 3E"}, "mean_electronic_permittivity": 11.03}, "structure": {"cell": {"a": 4.231, "c": 5.98}, "sites": [["In", "2g", 0, 0.5, 0.2578], ["As", "1a", 0, 0, 0], ["P", "1c", 0.5, 0.5, 0.5]], "relaxed_in": "r²SCAN+rVV10", "starting_structure": "a calculated one from the Materials Project"}, "ground_state": {"method": "r²SCAN+rVV10", "program": "dft", "energy_above_hull_meV_per_atom": 5, "magnetic_order": "none"}, "notes_on_the_results": {"notes": ["In r²SCAN+rVV10 the least direct gap is only 0.57 eV, under our limit of 0.7 eV, below which a response of third order depends strongly on the gap, and may not be converged. So the lines' areas are unsettled, and nothing that rests on them counts as a value.", "By the unsettled areas, the line of largest area, at 220 cm⁻¹ and of symmetry E, has an efficiency of 2183 × 10⁻⁹ per cm and steradian, and 33% of the area of all the transverse lines. Together, they have 6565 × 10⁻⁹ per cm and steradian.", "The line at 302 cm⁻¹ is 66% as strong as the strongest, so the calculation's error could make them change places.", "With a least direct gap of only 0.57 eV in r²SCAN+rVV10, the Raman strengths are rough, and in our test a gap of 1.2 eV gave ZnO the wrong strongest line. They grow fast as a gap narrows, so any error in the gap shows in them, and a laser of 2.33 eV that is near the real gap, or above it, gives other strengths, by resonance.", "Polar modes are given at their transverse frequencies, with only the Raman area that is scattered within about 15 cm⁻¹ of those. Their longitudinal and oblique waves scatter at other frequencies, up to 324 cm⁻¹, and are left out of the lines, the total and the shares.", "A separate calculation of its harmonic spectrum, by frozen waves, found no imaginary mode at its own wavevectors.", "The remaining notes are on the crystal's structure and ground state.", "At its size, the gap in r²SCAN+rVV10 is typically 20 to 40% too narrow, by our tests, and can be under half the real one."]}, "run_times": {"this_property": ["r²SCAN+rVV10 finite-difference Γ-point phonons with their ground state (4 atoms, 392 k-points): 81 s on 4 vCPUs (AMD EPYC).", "r²SCAN DFPT permittivity and Born charges with their ground state (4 atoms, 392 k-points, further k-points of its own for the field's response): 71 s on 4 vCPUs (AMD EPYC).", "r²SCAN DFPT Raman tensors and χ⁽²⁾ with their ground state (4 atoms, 144 k-points, 1,089-point k-mesh for the density and further k-points of its own for the field's response): 3.6 min on 16 vCPUs (AMD EPYC).", "Together these used 67 vCPU-minutes."]}}